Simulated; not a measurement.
{"title": "Ligand's substitution by a radical, on hydroxylated β-Ga₂O₃(010), with 5.8 terminal OH and 5.8 bridging OH per nm²: first GaMe₃ binds at O–H and loses Me as CH₄; and in this step the radical OH replaces the grafted group's Me, which leaves as a radical", "sort": "ligand's substitution by a radical", "process": "Steps of this sort occur in a plasma's half-cycle of atomic layer deposition. These molecules and this surface are one of many combinations that were calculated for comparison, and need not be a working process.", "equation": "O–GaMe₂* + OH → O–GaMe(OH)* + Me", "notation": "A star marks what is bound to the surface. The atoms before a grafted atom count the surface's hydrogens that its ligands have taken, and it may be bonded to more. Me is methyl.", "surface": "hydroxylated β-Ga₂O₃(010), with 5.8 terminal OH and 5.8 bridging OH per nm², carrying the product of O–H* + GaMe₃ → O–GaMe₂* + CH₄. Its Ga atom is bonded to one O and one OH of the face's own", "molecules": ["GaMe₃, trimethylgallium (TMGa)", "OH, hydroxyl radical"], "series": [{"series": "on several surfaces: first GaMe₃ binds at X–H and loses Me as CH₄; and in this step the radical OH replaces the grafted group's Me, which leaves as a radical", "what_changes": "the surface", "here": "hydroxylated β-Ga₂O₃(010), with 5.8 terminal OH and 5.8 bridging OH per nm²"}, {"series": "on hydroxylated β-Ga₂O₃(010), with 5.8 terminal OH and 5.8 bridging OH per nm²: first GaL₃ binds at O–H and loses L as HL; and in this step the radical OH replaces the grafted group's L, which leaves as a radical", "what_changes": "the ligand L", "here": "Me"}, {"series": "on hydroxylated β-Ga₂O₃(010), with 5.8 terminal OH and 5.8 bridging OH per nm²: first GaMe₃ binds at O–H and loses Me as CH₄; and in this step the radical R replaces the grafted group's Me, which leaves as a radical", "what_changes": "the radical R", "here": "OH"}], "method": {"slab": "The slab was cut from the bulk crystal, with 6 planes, of which the lowest 2 are held. Water was split on it, at places that were sought with the learned potential PET-MAD and ranked in r²SCAN+rVV10. Its back has the same ending, which is held too. The cell has r²SCAN+rVV10's own lattice constants. For this record DFT relaxed all but the 64 held atoms of the slab's 176 (Ga₄₉C₂H₃₇O₈₈), in a periodic cell of 11.59 by 12.21 Å at 104° (1.37 nm²) that is 27.5 Å high.", "dft": "Plane-wave PAW DFT in our DFT code, with a cutoff of 540 eV (around which the plane waves fade out), the Γ point alone, Gaussian smearing of 0.01 eV and a dipole correction. Each gas is one molecule in a box, at the same cutoff. Structures were converged on r²SCAN+rVV10's own forces, to 0.03 eV/Å unless a doubt says otherwise, by our optimiser, in which a learned potential only chooses the next point. Each energy is then a single point with a search for lower electronic states, magnetic ones included. The values in HSE06-D3(BJ), rev-vdW-DF2, RPBE and ωB97M-V are such single points on r²SCAN+rVV10's structures, and not those methods' own minima or saddles. RPBE has no dispersion term, so can put a state that dispersion binds, as it does a large adsorbed molecule, far too high.", "search": "Paths were searched with the potential PET-MAD (PET-MAD-S 1.6, learned from r²SCAN without spin), with D3(BJ) added. From 2 choices of reacting atoms it relaxed 224 poses with the bonds half made, tried to climb from 34 of them to saddles, and drove the bonds from 20 other starts, and found 3 paths, repeats included. One of the lowest paths was then tried in DFT. A lower path, or another reaction altogether, may exist. Any barrier between the gas and the path's start wasn't searched for in DFT.", "zero_point_terms": "They are harmonic, from the vibrations of 14 atoms at and around the reacting bonds, with all the others held. Each is for r²SCAN+rVV10's own states, and needn't suit a method whose value is between others.", "warnings": "The optimiser's points go through the program's interface for dynamics, which can warn of a trajectory's energy whenever the search jumps to an unrelated structure. A real change of electronic state at a given structure shows against its single point, and is then listed as a doubt."}, "known_errors": ["This sort of step hasn't been checked against measurements. Where 17 of our saddles' energies from the gas were set against experiments, mostly for small molecules on silicon and metals, r²SCAN+rVV10 was off by 0.38 eV on average (70% of their mean size), and too low in 16. On the same structures the error was 0.30 eV (55%) in rev-vdW-DF2, 0.28 eV (51%) in RPBE.", "In 97 random steps of this kind, searched with one potential, a second search with twice the tries found a path more than 0.1 eV lower, or one with no barrier, in 16, where barriers averaged 0.9 eV. Three slower ones hadn't ended, and neither search can find a mechanism that wasn't among its routes.", "On our structures, mostly of non-metals, VASP's single points repeated 133 of r²SCAN+rVV10's barriers to 0.008 eV on average (1% of their mean size), and 159 reaction energies to 0.012 eV (1%). A finer k-mesh moved such values by under 0.01 eV on average (under 1%), and by 0.17 eV at most.", "Energies are electronic ones, extrapolated to no smearing, with no zero-point, thermal or entropy terms and no spin–orbit coupling. They hold for this slab and coverage, and the slab's size wasn't varied for this case."], "doubts": ["Some of these results are doubtful; see the notes after them."], "reacting_bonds": {"site_and_mechanism": "at the grafted Ga", "bonds_to_form": ["Ga168–O177"], "bonds_to_break": ["Ga168–C173"]}, "outcome": "No saddle was found, and the barrier is unknown. It's probably small, as the path reached the product from a minimum with no clear hump.", "values": [{"quantity": "barrier", "definition": "No saddle was found, in r²SCAN+rVV10. The other methods didn't test that.", "eV": null}, {"quantity": "adsorption energy, with the surface already a radical", "definition": "The energy of the adsorbed complex less that of the reactants apart. In that state the surface already has unpaired spins, so the gas isn't merely adsorbed. Only places near the reacting sites were searched.", "eV": {"r²SCAN+rVV10": -1.96, "HSE06-D3(BJ)": -1.61, "rev-vdW-DF2": -1.83, "RPBE": -1.21, "ωB97M-V": -1.73}, "agreement": "The slab's 4 methods with dispersion agree on the sign, and span 0.35 eV, or 18% of r²SCAN+rVV10's value. RPBE, without dispersion, has the same sign as r²SCAN+rVV10.", "zero_point_term_to_add_eV": {"r²SCAN+rVV10": 0.08}}, {"quantity": "reaction energy", "definition": "The energy of the products apart less that of the reactants apart. It's negative where the step releases energy. The surface after was relaxed from this path's end, and may not be in its lowest form.", "eV": {"r²SCAN+rVV10": -1.68, "HSE06-D3(BJ)": -1.44, "rev-vdW-DF2": -1.66, "RPBE": -1.53, "ωB97M-V": -1.51}, "agreement": "The slab's 4 methods with dispersion agree on the sign, and span 0.24 eV, or 14% of r²SCAN+rVV10's value. RPBE, without dispersion, has the same sign as r²SCAN+rVV10.", "zero_point_term_to_add_eV": {"r²SCAN+rVV10": -0.03}}, {"quantity": "reaction energy to the lowest product found", "definition": "The same equation's energy, to the lowest product of a separate search over sites and conformers, which a learned potential proposed and DFT relaxed. No path to that product was calculated. This case's series take this value. Its route or site, before it relaxed: at the grafted Ga. In it Ga168 is bonded to O177, O138, C173 and O156; O177 is bonded to H178, Ga168 and Ga127.", "eV": {"r²SCAN+rVV10": -2.29, "HSE06-D3(BJ)": -2.06, "rev-vdW-DF2": -2.18, "RPBE": -2.0, "ωB97M-V": -2.09}, "agreement": "The slab's 4 methods with dispersion agree on the sign, and span 0.23 eV, or 10% of r²SCAN+rVV10's value. RPBE, without dispersion, has the same sign as r²SCAN+rVV10."}, {"quantity": "reaction energy before anything leaves", "definition": "The energy of the path's end less that of the reactants apart.", "eV": {"r²SCAN+rVV10": -1.83, "HSE06-D3(BJ)": -1.58, "rev-vdW-DF2": -1.77, "RPBE": -1.42, "ωB97M-V": -1.67}, "agreement": "The slab's 4 methods with dispersion agree on the sign, and span 0.25 eV, or 14% of r²SCAN+rVV10's value. RPBE, without dispersion, has the same sign as r²SCAN+rVV10.", "zero_point_term_to_add_eV": {"r²SCAN+rVV10": 0.02}}, {"quantity": "desorption energy of what leaves", "definition": "The energy of the products apart less that of the path's end. It includes the surface's relaxation afterwards, and no barrier to it was searched for.", "eV": {"r²SCAN+rVV10": 0.16, "HSE06-D3(BJ)": 0.14, "rev-vdW-DF2": 0.11, "RPBE": -0.11, "ωB97M-V": 0.16}, "agreement": "The slab's 4 methods with dispersion agree on the sign, and span 0.05 eV, or 31% of r²SCAN+rVV10's value. RPBE, without dispersion, has the opposite sign to r²SCAN+rVV10.", "zero_point_term_to_add_eV": {"r²SCAN+rVV10": -0.05}}], "states": {"about": "All of these are r²SCAN+rVV10's, unless a key names another method. An atom's number is its place in the cell, and a bonded neighbour is any atom within about 1.3 times the sum of the covalent radii, which at a saddle can be a mere contact. Energies count from the surface before the step, with any arriving gas far away. Stiff vibrations are the harmonic ones above 1300 cm⁻¹, of the atoms around the reacting bonds alone. Atoms' moments are Hirshfeld's. A slab's gap and edges are those of the whole thin slab at its k-points, surface states and underside included, so they aren't the material's own. Where a molecule has no bound empty level, its LUMO is a state of its box. The dipole is the whole cell's, and is positive where its positive end is on top.", "in_order": [{"state": "the surface before the step", "is": "a minimum", "lengths_Å": {"Ga168–C173": 1.97}, "bonded_neighbours_Å": {"Ga168": "O138 1.93, O156 2.00, C169 1.96, C173 1.97", "C173": "H176 1.09, H174 1.09, H175 1.09, Ga168 1.97"}, "bader_charges_e": {"Ga168": 1.57, "C173": -0.41}, "gap_eV": {"r²SCAN+rVV10": 3.14, "HSE06-D3(BJ)": 4.09}, "band_edges_from_the_vacuum_eV": {"r²SCAN+rVV10": {"highest_filled": -6.5, "lowest_empty": -3.36}, "HSE06-D3(BJ)": {"highest_filled": -7.09, "lowest_empty": -3.0}}, "dipole_e_Å": 0.03}, {"state": "the arriving gas", "is": "a molecule of HO", "stiff_vibrations_per_cm": [3717], "bonded_neighbours_Å": {"O177": "H178 0.97"}, "bader_charges_e": {"O177": -0.56}, "moments_muB": {"molecule": 1.0, "O177": 0.96}, "homo_lumo_gap_eV": {"r²SCAN+rVV10": 2.34, "HSE06-D3(BJ)": 4.1}}, {"state": "the adsorbed complex", "is": "a minimum off the path, the lowest that was found with the gas whole, which may lie at another site", "energy_eV": -1.96, "lengths_Å": {"O177–Ga126": 1.99, "O177–Ga168": 2.28}, "bonded_neighbours_Å": {"Ga126": "O131 1.90, O106 1.95, O138 1.97, O177 1.99, O114 2.04, O154 2.05", "Ga168": "O138 1.89, O154 2.02, O156 2.05, O177 2.28, C173 1.98, C169 2.41", "O177": "H178 0.96, Ga126 1.99, Ga168 2.28"}, "bader_charges_e": {"Ga126": 2.03, "Ga168": 1.73, "O177": -1.27, "sum over the atoms from the gas": -0.7}, "moments_muB": {"cell": 1.0, "C169": 0.6, "C173": 0.11}, "gap_eV": {"r²SCAN+rVV10": 2.33, "HSE06-D3(BJ)": 3.11}, "dipole_e_Å": 0.24, "other_bonds_since_the_reactants": "Ga126–O177 and O154–Ga168 formed, and Ga168–C169 parted"}, {"state": "the path's start", "is": "a minimum", "energy_eV": -0.16, "lengths_Å": {"Ga168–O177": 4.37, "Ga168–C173": 1.99}}, {"state": "the path's end", "is": "a minimum", "energy_eV": -1.83, "lengths_Å": {"Ga168–O177": 1.93, "Ga168–C173": 3.37}, "bonded_neighbours_Å": {"Ga168": "O138 1.82, O177 1.93, O156 2.05, C169 1.93", "C173": "H176 1.08, H174 1.08, H175 1.08", "O177": "H178 0.96, Ga168 1.93, Ga126 2.07"}, "bader_charges_e": {"Ga168": 1.71, "C173": -0.13, "O177": -1.26}, "moments_muB": {"cell": 1.0, "C173": 0.77}, "gap_eV": {"r²SCAN+rVV10": 3.26, "HSE06-D3(BJ)": 4.15}, "dipole_e_Å": 0.43, "other_bonds_since_the_reactants": "Ga126–O177 formed"}, {"state": "the surface after the step", "is": "a minimum", "lengths_Å": {"Ga168–O177": 1.92}, "stiff_vibrations_per_cm": [1448, 1459, 3029, 3112, 3137, 3775, 3826], "bonded_neighbours_Å": {"Ga168": "O138 1.82, O177 1.92, O156 2.01, C169 1.93", "O177": "H178 0.96, Ga168 1.92, Ga126 2.16"}, "bader_charges_e": {"Ga168": 1.71, "O177": -1.26}, "gap_eV": {"r²SCAN+rVV10": 3.46, "HSE06-D3(BJ)": 4.68}, "band_edges_from_the_vacuum_eV": {"r²SCAN+rVV10": {"highest_filled": -6.57, "lowest_empty": -3.11}, "HSE06-D3(BJ)": {"highest_filled": -7.43, "lowest_empty": -2.75}}, "dipole_e_Å": 0.23, "other_bonds_since_the_reactants": "Ga126–O177 formed"}, {"state": "the leaving gas", "is": "a molecule of CH₃", "stiff_vibrations_per_cm": [1401, 1403, 3116, 3296, 3297], "bonded_neighbours_Å": {"C173": "H174 1.08, H175 1.08, H176 1.08"}, "bader_charges_e": {"C173": -0.1}, "moments_muB": {"molecule": 1.0, "C173": 0.82}, "homo_lumo_gap_eV": {"r²SCAN+rVV10": 3.84, "HSE06-D3(BJ)": 4.4}}]}, "structures": {"about": "Positions in Å of the reacting groups and the atoms that hold them, with the vacuum along +z. The slab is periodic in its plane, so two bonded atoms may be printed a cell apart. The minima and saddles are r²SCAN+rVV10's.", "the path's start": "Ga126 -2.57 4.02 15.52; O138 -2.91 5.88 15.75; O156 -1.22 7.71 17.17; Ga168 -2.90 6.69 17.49; C169 -4.22 8.04 18.04; C173 -2.69 5.32 18.91; H174 -3.27 5.71 19.75; H175 -3.16 4.37 18.62; H176 -1.67 5.14 19.25; O177 -4.36 4.22 20.79; H178 -3.57 3.77 21.13", "the path's end": "Ga126 -2.63 4.03 15.66; O138 -2.83 5.97 15.52; O156 -1.39 7.55 17.15; Ga168 -3.15 6.53 17.22; C169 -4.23 7.67 18.34; C173 -1.38 5.39 19.84; H174 -2.21 5.81 20.38; H175 -1.09 4.36 20.04; H176 -0.75 6.01 19.23; O177 -3.53 4.64 17.41; H178 -3.54 4.12 18.23"}, "notes_on_the_results": {"doubts": ["In the adsorbed complex the surface's own atoms have moments of 1.0 μB in all, where they had almost none. So an electron has already passed, or a bond has opened, and any value that counts from that state isn't from the unreacted gas."]}, "run_times": ["search for the lowest product with the learned potential PET-MAD and D3(BJ), 2 runs (178 to 181 atoms): 660 to 780 s each on 16 vCPUs (AMD EPYC).", "first guesses at the step's saddles with the learned potential PET-MAD and D3(BJ) (181 atoms): 530 s on 16 vCPUs (AMD EPYC).", "relaxations with a learned potential, and not DFT (176 atoms): 55 s on one shared H100.", "checks of the proposed structures with the learned potential PET-MAD and D3(BJ) (181 atoms): 42 s on 8 vCPUs (AMD EPYC).", "r²SCAN+rVV10 relaxation in our DFT code, with the learned potential PET-MAD choosing the steps, 12 runs (168 to 178 atoms): 39 to 1,585 s each on 16 vCPUs (AMD EPYC, Intel Xeon).", "r²SCAN+rVV10 single point in our DFT code, with a search for lower electronic states, 14 runs (168 to 178 atoms): 55 to 575 s each on 16 vCPUs (AMD EPYC, AMD EPYC 9755, Intel Xeon, Intel Xeon 6975P-C, Intel Xeon Platinum 8124M).", "r²SCAN+rVV10 relaxation of a molecule in our DFT code, with the learned potential PET-MAD choosing the steps, 3 runs (2 to 13 atoms): 30 to 98 s each on 8 vCPUs (AMD EPYC, Intel Xeon).", "r²SCAN+rVV10 single point of a molecule in our DFT code, with a search for lower electronic states, 3 runs (2 to 13 atoms): 20 to 61 s each on 8 vCPUs (AMD EPYC, Intel Xeon).", "search for the step's paths with the learned potential PET-MAD and D3(BJ) (178 atoms): 12,702 s on 16 vCPUs (AMD EPYC).", "r²SCAN+rVV10 search for saddles and their ends in our DFT code, with the learned potential PET-MAD choosing the steps (178 atoms): 48,803 s on 16 vCPUs (Intel Xeon).", "rev-vdW-DF2 single point in our DFT code, with a search for lower electronic states, 2 runs (174 to 176 atoms): 61 to 206 s each on 16 vCPUs (AMD EPYC, Intel Xeon 6975P-C).", "RPBE single point in our DFT code, with a search for lower electronic states, 2 runs (174 to 176 atoms): 38 to 94 s each on 16 vCPUs (AMD EPYC, Intel Xeon).", "HSE06-D3(BJ) single point in our DFT code, with a search for lower electronic states (174 atoms): 17 s on one H100.", "ωB97M-V single point in our DFT code, with a search for lower electronic states (174 atoms): 33 s on one H100.", "rev-vdW-DF2 single point of a molecule in our DFT code, with a search for lower electronic states, 2 runs (2 to 4 atoms): 20 to 39 s each on 8 vCPUs (AMD EPYC, Intel Xeon).", "RPBE single point of a molecule in our DFT code, with a search for lower electronic states, 2 runs (2 to 4 atoms): 9 to 23 s each on 8 vCPUs (AMD EPYC, Intel Xeon).", "HSE06-D3(BJ) single point of a molecule in our DFT code, with a search for lower electronic states, 2 runs (2 to 4 atoms): 11 to 29 s each on 8 vCPUs (AMD EPYC, Intel Xeon).", "ωB97M-V single point of a molecule in our DFT code, with a search for lower electronic states, 2 runs (2 to 4 atoms): 33 to 83 s each on 8 vCPUs (AMD EPYC, Intel Xeon).", "HSE06-D3(BJ) single point in our DFT code, with a search for lower electronic states (176 atoms): 17 s on one H200.", "ωB97M-V single point in our DFT code, with a search for lower electronic states (176 atoms): 33 s on one H200.", "rev-vdW-DF2 single points on 3 structures in our DFT code, with a search for lower electronic states (178 atoms): 444 s on 16 vCPUs (Intel Xeon).", "RPBE single points on 3 structures in our DFT code, with a search for lower electronic states (178 atoms): 359 s on 16 vCPUs (AMD EPYC).", "HSE06-D3(BJ) single points on 3 structures in our DFT code, with a search for lower electronic states (178 atoms): 81 s on one H100.", "ωB97M-V single points on 3 structures in our DFT code, with a search for lower electronic states (178 atoms): 119 s on one H100.", "r²SCAN+rVV10 force constants by finite differences in our DFT code, 4 runs (174 to 178 atoms): 879 to 2,596 s each on 16 vCPUs (AMD EPYC, Intel Xeon, Intel Xeon 6975P-C).", "r²SCAN+rVV10 force constants by finite differences in our DFT code, 2 runs (2 to 4 atoms): 64 to 246 s each on 8 vCPUs (AMD EPYC, Intel Xeon)."]}